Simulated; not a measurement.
{"step": "SiCl3N(CH3)2* → N(CH3)2* + SiCl3*", "face": "hexagonal MoSi₂(10-11)", "about": "Part of a network of reactions for the thermal atomic layer deposition of MoSi2 on itself. The slab was cut from the crystal at rev-vdW-DF2's lattice (a = 4.612, c = 6.600 Å), and is 6.8 Å thick, with its lowest 45% of atoms held and Si outermost. In rev-vdW-DF2 it had the lowest surface energy, by only 0.7%, of 24 endings of 6 low-index faces that aren't polar, each in its smallest cell, at chemical potentials midway between those of the film's equilibria with its two neighbouring solids. In rev-vdW-DF2's tests of this slab with Cl, CO and an adatom, a finer k-mesh than the energies' moved an energy of adsorption by up to 0.02 eV (1.5%), a wider cell (where the site was the same) by 0.02 eV (1.3%), and more held layers by 0.03 eV (2.0%), where the percentages are of those energies' mean size. The solid MoSi2 of a cycle's reactions is the usual form, against which this one's static energy is +0.028 eV an atom in rev-vdW-DF2. The film is taken to be this form of the crystal, though it may grow in another, or be amorphous.", "method": "Plane-wave PAW DFT in our DFT code. rev-vdW-DF2 made the structures and vibrations, from starts that learned potentials proposed, and r²SCAN+rVV10, optB88-vdW and RPBE are single points on those structures. optB88-vdW is close kin to rev-vdW-DF2, so their agreement shows little, and RPBE has no dispersion, so it binds large fragments too weakly. A star marks what is adsorbed. Each fragment is alone in its cell on a clean face, where a film that grows is crowded and rough. Energies are electronic, with no zero-point energy unless they say so. The slab is Mo18Si42, with its lowest 27 atoms held, in a cell of 1.07 nm² by 25 Å, with a dipole correction. Its k-mesh is 2×2 shifted for structures and 3×3 for energies, which are extrapolated from a Gaussian smearing of 0.2 eV. Each energy had a search for lower electronic states. rev-vdW-DF2's also tested for a magnet, and the other methods have spin only where it found one. Wavenumbers are with the slab held still, so by the reduced mass the stretch of a bond to one of its atoms is too low, by up to about half where that atom is much the lighter. Reactants and products are each at their lowest found, and apart, from runs that aren't among those timed here. For a metal complex that any cycle doses, a whole silane, H2, O2, O3 and N2O, that is only among the forms in which it lands from the gas. Free molecules and solids were relaxed in rev-vdW-DF2 too, in cells and meshes of their own, and each method has one cutoff for them and the slab. Atoms count as bonded within 1.22 times the sum of their covalent radii plus 0.1 Å, and hollows of different stacking aren't told apart.", "search": "The learned potential PET-MAD began 36 scans and 80 guesses with the bonds half made, and refined the lowest, which it also tried at 24 other places. Another learned potential climbed from 32 copies of the lowest tops. DFT tried 2 of the lowest paths, and a lower one may exist. Moves between sites and conformers are taken to be faster than the step. One calculator jumped between all these structures, which is the likely cause of any warning on its trajectory's energy.", "known_errors": ["Against 15 barriers of small molecules on Ru, Rh, Ir and NiAl, derived from measurements (three are those of functionals that match molecular beams, one of them RPBE), the mean absolute error was 0.41 eV (46% of the mean size) in rev-vdW-DF2, 0.50 (55%) in r²SCAN+rVV10, 0.35 (39%) in optB88-vdW and 0.16 (18%) in RPBE. On average rev-vdW-DF2 put the 7 from the gas 0.56 eV (77%) too low, the 5 splittings on the surface 0.29 eV (31%) too low and the 3 recombinations 0.28 eV (22%) too high. In rev-vdW-DF2, 29 differences between them of over 0.2 eV (0.87 on average) were 58% off, and 86% had the right sign. So rev-vdW-DF2 missed our pass mark (0.2 eV and 25%, with differences under 50% off and 85% right in sign). RPBE met it. Trends between faces are barely tested. No measured case had a halogen, a precursor or a large ligand, or was on Mo or a silicide.", "A random 162 steps were searched again on PET-MAD alone, about three times as hard and from another seed. In rev-vdW-DF2 its top was over 0.1 eV lower (about 14% of a typical barrier) in 24, and that much higher in 11. Only 10 of the lower ones were converged saddles that lead to the products, and those were at most 0.5 eV lower.", "As a test of the program alone, VASP made r²SCAN+rVV10 single points on the same structures for 1099 steps of smaller fragments without spin. Its barriers differed from our DFT code's by a mean 0.004 eV (0.6% of their mean size), and by at most 0.03."], "outcome": "The top is a saddle that was converged on DFT's forces, with a negative curvature along its mode. DFT relaxations from its two sides gave the structures before and after it. Those could stop at 0.05 eV/Å, so either may be a shelf and no true minimum.", "reaction_energy_eV": {"rev-vdW-DF2": -0.51, "r²SCAN+rVV10": -0.54, "optB88-vdW": -0.4, "RPBE": -0.18, "range": "0.36 eV, 88% of their mean size (0.14 eV without RPBE)", "signs": "agree"}, "in_rev-vdW-DF2": {"apart": {"SiCl3N(CH3)2*": "no bond to the slab", "N(CH3)2*": "N to 2 Si", "SiCl3*": "Si to 1 Si"}, "along_the_path": {"before": {"eV_against_the_top_on_the_structures_mesh": -1.03, "parting_N5–Si10_Å": 1.71, "bonded": "no bond to the slab"}, "top": {"eV_against_the_top_on_the_structures_mesh": 0.0, "parting_N5–Si10_Å": 1.96, "bonded": "N to 1 Si; Si to 1 Si"}, "after": {"eV_against_the_top_on_the_structures_mesh": -1.11, "parting_N5–Si10_Å": 3.56, "bonded": "N to 1 Si; Si to 1 Si"}}, "at_the_top": {"bonds_to_the_slab_Å": {"N5–Si(s)": [1.95], "Si10–Si(s)": [2.73]}, "own_bonds_Å": {"C1–N5": 1.49, "N5–C6": 1.49, "N5–Si10": 1.96, "Si10–Cl11": 2.13, "Si10–Cl12": 2.1, "Si10–Cl13": 2.07}, "bader_charge_e": -0.48, "bader_charges_e": {"C1": 0.26, "N5": -1.48, "C6": 0.27, "Si10": 2.41, "Cl11": -0.71, "Cl12": -0.72, "Cl13": -0.73}, "work_function_eV": {"clean": 5.07, "with_it": 4.8}, "largest_move_of_a_slab_atom_Å": 0.46, "wavenumbers_cm-1": "52i 31 52 68 76 82 149 170 183 206 219 241 267 283 290 332 405 447 479 508 526 839 985 1063 1086 1133 1193 1374 1401 1406 1423 1430 1443 2932 2939 3009 3014 3034 3043"}}, "notes": ["SiCl3N(CH3)2* is taken as it lands from the gas, with no full bond from its Si to the slab. A form with one may be much lower, and may be the one in which it lands on another face.", "In RPBE the reactant lies above the free molecule at this structure, so that method's rates here mean little."], "run_times": ["a search for a fragment's poses with the learned potential PET-MAD (73 atoms): 726 s on 16 vCPUs (Intel Xeon).", "a search for a step's saddles with the learned potential PET-MAD (73 atoms): 3,045 s on 16 vCPUs (AMD EPYC).", "rev-vdW-DF2 search for a saddle and its ends in our DFT code, with the learned potential PET-MAD choosing the steps (73 atoms): 2,212 s on 16 vCPUs (AMD EPYC).", "rev-vdW-DF2 relaxation of a slab in our DFT code (60 atoms): 35 s on 16 vCPUs (Intel Xeon).", "rev-vdW-DF2 single point on a slab in our DFT code, with a search for lower electronic states, 3 runs (60 to 73 atoms): 21 to 276 s each on 16 vCPUs (AMD EPYC, Intel Xeon).", "r²SCAN+rVV10 single point on a slab in our DFT code, with a search for lower electronic states, 2 runs (60 to 73 atoms): 94 to 189 s each on 16 vCPUs (Intel Xeon).", "optB88-vdW single point on a slab in our DFT code, with a search for lower electronic states, 2 runs (60 to 73 atoms): 38 to 59 s each on 16 vCPUs (Intel Xeon).", "RPBE single point on a slab in our DFT code, with a search for lower electronic states, 2 runs (60 to 73 atoms): 33 to 38 s each on 16 vCPUs (Intel Xeon).", "searches for saddles and their ends with a learned potential, and not DFT (73 atoms): 25 s on one shared H100.", "rev-vdW-DF2 force constants of an adsorbate by finite differences in our DFT code, 3 runs (73 atoms): 307 to 649 s each on 16 vCPUs (Intel Xeon)."]}